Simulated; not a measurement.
{"formula": "Na3Sc2MoO6", "space_group": "C2/m", "property": "refractive index and optical absorption", "method": {"name": "r²SCAN+U by independent particles, moved to HSE06's gap, without excitons, local fields, phonons or spin–orbit coupling", "program": "dft", "known_error": "We have no test on magnets, and in our tests on 54 other crystals with direct gaps over 1.2 eV, it missed the refractive index measured below the gap by 3% on average."}, "notes": ["In a magnet one shift for all transitions is crude, and those within an ion's own shell, which colour many such crystals, are missing.", "The onsets share the error of HSE06's gap. In our one test on a magnet of a 4d or 5d metal HSE06's gap was about 2 eV wider than the measured one, and in 44 magnetic insulators of 3d metals it missed by 0.7 eV on average.", "The remaining notes are on the crystal's structure and ground state.", "The gap in r²SCAN+U may be too narrow, but a U on Mo or W can also open a gap in a crystal that is really a metal.", "r²SCAN+U can choose the wrong magnetic order, or give one to a crystal that really has none."], "caution": "Some of these results are doubtful; see the notes after them.", "values": {"refractive_index_at_long_wavelengths": 1.98, "electronic_permittivity": 3.94, "refractive_index_at_589_nm": 2.04, "refractive_index_at_589_nm_by_polarisation": {"perpendicular to the ab plane": 1.93, "along a": 2.09, "along b": 2.09}, "birefringence_at_long_wavelengths": 0.143, "birefringence_at_589_nm": 0.165, "abbe_number": 24, "onset_of_direct_absorption_at_1_per_μm_eV": 3.85, "onset_above_band_gap_eV": 0.77, "onset_of_direct_absorption_at_10_per_μm_eV": 4.04, "direct_absorption_at_589_nm_per_μm": 0, "efficiency_of_an_ideal_solar_cell_0.5_μm_thick_by_direct_absorption_percent": 1.1}, "structure": {"cell": {"a": 5.473, "b": 9.48, "c": 5.694, "beta": 108.68}, "sites": [["Na", "2a", 0, 0, 0], ["Na", "4g", 0, 0.3347, 0], ["Sc", "4h", 0, 0.1668, 0.5], ["Mo", "2d", 0, 0.5, 0.5], ["O", "4i", 0.2308, 0, 0.7075], ["O", "8j", 0.2383, 0.3308, 0.7073]], "relaxed_in": "r²SCAN+U (U = 2.7 eV on Mo)", "starting_structure": "a calculated one from the Alexandria database"}, "ground_state": {"method": "r²SCAN+U", "program": "dft", "energy_above_hull_meV_per_atom": 0, "magnetic_order": "antiferromagnetic"}, "notes_on_the_results": {"notes": ["Every transition is moved down by 0.04 eV, which makes the least direct gap 3.09 eV, as in HSE06. That is also its band gap.", "The transition across r²SCAN+U's least direct gap is forbidden or nearly so: its Kane energy 2|p|²/m is under 0.01 eV. The first transition at that point whose mean Kane energy is 1 eV or more lies 2.35 eV higher.", "Direct absorption that is under 1 per μm, but can still matter in a thick piece, begins at the least direct gap of 3.09 eV.", "Some polarisation reaches 1 per μm at 3.32 eV, and at 3.86 eV all of them do, a spread of 0.53 eV. The first polarisation lies perpendicular to the ab plane and the last at 42° from c, 22° apart. In between, the strongest absorption falls back to 0.99 per μm, at 3.85 eV.", "Up to 10 eV, the mean ε₂, smoothed by 0.1 eV, has peaks of 1.9 at 4.2 eV, 3.3 at 5.8 eV, 5.7 at 7.6 eV and 7.2 at 9.1 eV.", "Sunlight (AM1.5G) offers 1.4 mA/cm² above the band gap of 3.09 eV, of which a film 500 nm thick on a mirror, with no reflection at its front, absorbs 0.4. With only the radiative loss of a perfect absorber with that gap, a film's efficiency would be 1.1%.", "HSE06 can hold up moments and open a false gap in a compound of a 4d or 5d metal that is really a metal, as many ruthenates and molybdates are."]}, "run_times": {"this_property": ["HSE06 single point with band energies (24 atoms, 24 k-points, bands at 4 k-points, spin-polarised): 68 s on 16 vCPUs (Intel Xeon).", "PBEsol+U single point (24 atoms, 12 k-points, spin-polarised): 19 s on 4 vCPUs (Intel Xeon).", "HSE06 single point (24 atoms, 24 k-points, spin-polarised): 49 s on 16 vCPUs (Intel Xeon).", "r²SCAN+U single point with independent-particle optics (24 atoms, 147 k-points, 194 bands, k·p interpolation between the k-points, spin-polarised): 42 s on 16 vCPUs (AMD EPYC).", "r²SCAN+U single point with independent-particle optics (24 atoms, 147 k-points, 1 k-point for the optics, 66 empty bands, spin-polarised): 34 s on 16 vCPUs (Intel Xeon).", "Together these used 53 vCPU-minutes."]}}